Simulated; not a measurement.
{"formula": "PdTe", "space_group": "R-3m", "property": "orbital make-up of the electronic states", "method": {"name": "r²SCAN+rVV10, with Löwdin's projections of the states", "program": "our DFT code", "known_error": "In our tests on 61 crystals, our DFT code and VASP agreed within 0.05 eV on a centre and 1 point on a share nine times in ten, but another choice of orbitals often changes a share by 10 to 60% of itself, and typically moves a centre by 0.1 eV, or by 0.3 for an early metal's d and 0.7 for a metal's p."}, "notes": ["Our DFT code projects the states on free atoms' orbitals, made orthogonal by Löwdin's method, and our own script averages over energy, so counts and shares are approximate.", "A shell's centre is the mean energy of the middle 80% of its filled states, over all its element's atoms, and its marks are the means around their 10% and 90% points. Its count includes its share of the bonds, so a formally empty shell has one too.", "Energies are from the Fermi level, and states are counted down to −12 eV, or −17 for Te 5s and Te 5p. A shell may have gaps between its marks, so its centre is a mean and needn't be a level. Weight in a distant band can pull a mark far out, and the centre too.", "Densities of states are of both spins, and are converged to about 5%, except beside narrow peaks and in dips. Those at the Fermi level are averaged over about 0.1 eV, so beside a steep edge they take in its tail.", "The rest of the states lies in shells that aren't named, such as most elements' outer s, or in no orbital, as between the atoms. Most metals' empty p shells aren't projected on, so their neighbours' counts and shares take in part of that weight.", "These states are calculated without spin–orbit coupling, which would split Te 5p."], "values": {"filled_shells": {"Pd 4d": {"electrons_per_atom": 9.2, "centre_eV": -3.28, "lower_mark_eV": -5.1, "upper_mark_eV": -1.7}, "Te 5s": {"electrons_per_atom": 1.8, "centre_eV": -11.56, "lower_mark_eV": -12.5, "upper_mark_eV": -6.2}, "Te 5p": {"electrons_per_atom": 4.1, "centre_eV": -3.34, "lower_mark_eV": -5.6, "upper_mark_eV": -0.6}}, "states_at_the_fermi_level_per_eV_per_atom": 0.49, "mean_states_per_eV_per_atom_in_ranges_from_the_fermi_level": {"−1.5 to 0 eV": 0.58, "−0.3 to 0 eV": 0.52, "0 to 0.3 eV": 0.48, "0 to 1.5 eV": 0.5}, "shares_at_the_fermi_level_percent": {"Te 5p": 64, "Pd 4d": 27, "Te 5s": 2, "the rest": 7}, "states_at_the_fermi_level_per_eV_per_atom_of_its_element": {"Pd 4d": 0.26, "Te 5s": 0.023, "Te 5p": 0.63}}, "structure": {"cell": {"a": 4.005, "c": 19.559}, "sites": [["Pd", "6c", 0, 0, 0.1314], ["Te", "6c", 0, 0, 0.4026]], "relaxed_in": "r²SCAN+rVV10", "starting_structure": "a calculated one from the Alexandria database"}, "ground_state": {"method": "r²SCAN+rVV10", "program": "our DFT code", "energy_above_hull_meV_per_atom": 72, "magnetic_order": "none"}, "notes_on_the_results": {"notes": ["Within 1.5 eV of the Fermi level the density of states, per eV and atom and averaged over about 0.1 eV, is highest (0.69) at the lower end of that range. Within 1.5 eV of the Fermi level it is lowest (0.43) at +0.80 eV.", "The remaining notes are on the crystal's structure and ground state.", "Another structure of this formula, a measured one (COD 1538227) in space group P6_3/mmc, lies 58 meV per atom below the crystal."]}, "run_times": {"this_property": ["Our DFT code, r²SCAN+rVV10 single point with density of states (4 atoms, 10×10×10 k-mesh, 19×19×19 k-mesh for the density of states): 15 s on 16 vCPUs (AMD EPYC)."]}}